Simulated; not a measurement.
{"formula": "TlNpNbO6", "space_group": "P-31c", "property": "Bader charges", "method": {"name": "r²SCAN+U (U = 1 eV on Np), with Bader's analysis of the density", "program": "our DFT code", "known_error": "In our tests on over 100 crystals, our DFT code's and VASP's mean charges of an element differed by 0.01 e in the median, and by about 0.3 e at most, in perchlorates, where our DFT code's match a calculation with all the electrons."}, "notes": ["A Bader charge is not an oxidation state: in a salt it's usually smaller, and in an alloy it also counts how the atoms share the space.", "Our own script averages the atoms' charges, and gives any maximum of the density on a bond between two like atoms of a non-metal or metalloid to those atoms.", "The values leave out spin–orbit coupling.", "The remaining notes are on the crystal's structure and ground state.", "The ground state's moments on neptunium are the spins alone, without the orbital moments that spin–orbit coupling brings. The real moments on neptunium, and their order, may be quite different, or they may vanish.", "With spin–orbit coupling a gap in r²SCAN+U is usually too narrow, so it needn't be nearer the real one than the gap without.", "r²SCAN+U can choose the wrong magnetic order, or give one to a crystal that really has none."], "caution": "The crystal's structure or ground state is in some doubt; see the notes after the results.", "structure": {"cell": {"a": 5.532, "c": 11.975}, "sites": [["Tl", "2b", 0, 0, 0], ["Np", "2c", "1/3", "2/3", 0.25], ["Nb", "2d", "2/3", "1/3", 0.25], ["O", "12i", 0.0092, 0.3895, 0.6596]], "relaxed_in": "r²SCAN+U (U = 1 eV on Np)", "starting_structure": "a calculated one from the Alexandria database"}, "values": {"mean_charges_e": {"Tl": 0.88, "Np": 2.82, "Nb": 2.81, "O": -1.09}, "mean_basin_volumes_Å3": {"Tl": 31.6, "Np": 14.5, "Nb": 9.3, "O": 16.6}}, "ground_state": {"method": "r²SCAN+U", "program": "our DFT code", "energy_above_hull_meV_per_atom": 81, "magnetic_order": "ferromagnetic", "kind_of_order_is_decided_in_this_method": false}, "notes_on_the_results": {"notes": ["The basins leave out 2% of the cell, where the density is under 0.001 electrons per bohr³.", "The remaining notes are on the crystal's structure and ground state.", "The magnetic order is undecided, since the lowest states are too close to rank with confidence.", "The gap depends on the order: in r²SCAN+U and on the same k-points, another state, with opposed spins and no net moment, has a gap that is 0.11 eV wider."]}, "run_times": {"this_property": ["Our DFT code, r²SCAN+U single point with Bader charges (18 atoms, 192 k-points, spin-polarised): 49 s on 16 vCPUs (Intel Xeon)."]}}